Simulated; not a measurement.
{"formula": "RhCu2Sn4", "space_group": "R-3m", "property": "electric field gradients and quadrupole couplings", "method": {"name": "r²SCAN", "program": "dft", "known_error": "In our tests on 74 crystals, 83 quadrupole couplings of various elements lay typically 10% from the measured ones, and within 25% four times in five, though small ones can be far off."}, "notes": ["The gradients are for atoms at rest. Vzz is the tensor's principal value of largest size. A coupling is the size of eQVzz/h, for the isotope's tabulated quadrupole moment Q (Stone, IAEA, INDC(NDS)-0833, 2021). A site's number counts its element's sites in the structure's order.", "Spin–orbit coupling is left out, which can move the gradients at and beside Sn. In our tests it moved some heavy elements' by next to nothing, and Bi's in Bi₂Se₃ by over half.", "The remaining notes are on the crystal's structure and ground state.", "r²SCAN puts grey tin, the reference for Sn, about 0.1 eV per atom too far below white tin, the metal (against the real difference in Mehl et al., arXiv:2010.07168). So a metal's formation energy can be about 0.1 eV too high for each Sn atom, as our fit to measured intermetallics also finds, with a wide scatter. That changes its energy above the hull only where elemental Sn is a competing phase."], "caution": "Some of these results are doubtful; see the notes after them.", "structure": {"cell": {"a": 4.239, "c": 27.06}, "sites": [["Rh", "3a", 0, 0, 0], ["Cu", "6c", 0, 0, 0.0961], ["Sn", "6c", 0, 0, 0.1998], ["Sn", "6c", 0, 0, 0.3764]], "relaxed_in": "r²SCAN", "starting_structure": "a calculated one from the Alexandria database"}, "values": {"sites": {"Rh": {"Vzz_1e21_V_per_m2": -4.2, "asymmetry": 0.0}, "Cu": {"Vzz_1e21_V_per_m2": -2.79, "asymmetry": 0.0, "Vzz_axis": "along c (along its bonds to Rh and Sn)", "isotope": "63Cu", "quadrupole_coupling_size_MHz": 14.8, "highest_NQR_line_MHz": 7.42}, "Sn1": {"Vzz_1e21_V_per_m2": 5.15, "asymmetry": 0.0}, "Sn2": {"Vzz_1e21_V_per_m2": 15.2, "asymmetry": 0.0}}}, "ground_state": {"method": "r²SCAN", "program": "dft", "energy_above_hull_meV_per_atom": 79, "magnetic_order": "none"}, "notes_on_the_results": {"notes": ["By Löwdin's projections, Cu's d orbitals hold 9.71 electrons, and dxy + dx²−y² − (dxz + dyz)/2 − dz² is +0.01, with z along the axis of Vzz. These counts move charge from anions to cations, so they compare only between sites with like neighbours, and to about 0.03 electron. A positive imbalance makes Vzz more positive, but uneven p orbitals, which aren't counted, often outweigh it.", "At Rh, Sn1 and Sn2, a coarser mesh of k-points may change the gradient by up to a quarter, or by 0.04 × 10²¹ V/m² where it is small."]}, "run_times": {"this_property": ["r²SCAN single point with electric field gradients (7 atoms, 3,267 k-points): 14 s on 16 vCPUs (AMD EPYC).", "r²SCAN single point with electric field gradients (7 atoms, 1,350 k-points): 24 s on 4 vCPUs (AMD EPYC).", "r²SCAN single point (7 atoms, 722 k-points): 23 s on 4 vCPUs (AMD EPYC).", "Together these used 6.9 vCPU-minutes."]}}